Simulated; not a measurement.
{"formula": "BiMnVO5", "space_group": "P-1", "property": "core-level binding energy in X-ray photoemission", "of": {"line": "O 1s"}, "method": {"name": "r²SCAN+U (U = 1.7 eV on Mn and 1 eV on V) without the valence electrons' spin–orbit coupling, with a core electron taken out of one atom in a supercell of 64 atoms, and the valence electrons relaxed (ΔSCF)", "program": "dft", "known_error": "We have set no line with a U against a measurement. Without one, r²SCAN's own energies in crystals with a gap were usually too high, by up to 1.3 eV for a 1s line and 3.8 for others."}, "notes": ["The spins were started in the crystal's antiferromagnetic order.", "Counted from the valence band's top, an energy tells as much of that top as of the atom's charge, and a spectrum that is counted from the Fermi level would lie higher.", "The sites of O are numbered as the structure lists them, and a value without a site is the mean over its atoms.", "The energies are the calculation's own, with no measured line to set their scale. In the supercell, the DFT code's search for a lower state of the electrons was off. Satellites, vibrations and surfaces are left out.", "The remaining notes are on the crystal's structure and ground state.", "In our tests on oxides, the gap in r²SCAN with a U missed measured ones by 0.5 eV on average, and was about as often too wide as too narrow.", "r²SCAN+U can choose the wrong magnetic order, or give one to a crystal that really has none."], "values": {"binding_energy_from_the_valence_band_top_eV": 529.12, "binding_energy_from_the_valence_band_top_by_site_eV": {"O1": 529.23, "O2": 529.16, "O3": 528.91, "O4": 529.15, "O5": 529.16}, "counted_from": "the valence band's top"}, "structure": {"cell": {"a": 5.371, "b": 6.926, "c": 7.005, "alpha": 109.93, "beta": 107.81, "gamma": 96.54}, "sites": [["Bi", "2i", 0.0987, 0.2582, 0.0351], ["Mn", "2i", 0.3275, 0.868, 0.7252], ["V", "2i", 0.341, 0.3195, 0.6152], ["O", "2i", 0.0916, 0.2828, 0.3714], ["O", "2i", 0.2229, 0.1602, 0.7293], ["O", "2i", 0.2636, 0.9994, 0.0506], ["O", "2i", 0.3818, 0.7438, 0.4253], ["O", "2i", 0.4311, 0.5851, 0.7892]], "relaxed_in": "r²SCAN+U (U = 1.7 eV on Mn and 1 eV on V)", "starting_structure": "a calculated one from the Materials Project"}, "ground_state": {"method": "r²SCAN+U", "program": "dft", "energy_above_hull_meV_per_atom": 0, "magnetic_order": "antiferromagnetic"}, "notes_on_the_results": {"notes": ["The same calculation in plain r²SCAN gives a mean of 529.55 eV.", "The hole leaves the supercell charged. The DFT code adds 0.41 eV for its periodic images, with the electrons' permittivity of 4.6 to 5.5 that it gives in PBEsol+U."]}, "run_times": {"this_property": ["r²SCAN+U single point (32 atoms, 16 k-points, spin-polarised): 10 s on 16 vCPUs (AMD EPYC).", "PBEsol+U DFPT permittivity and Born charges with their ground state (32 atoms, 48 k-points, further k-points of its own for the field's response, spin-polarised): 2.7 min on 16 vCPUs (AMD EPYC).", "pydefect, image-charge correction: 2 s on 4 vCPUs (AMD EPYC).", "r²SCAN+U ΔSCF core-level binding energy from a ground state and a core-hole run, 5 runs (64 atoms, 8 k-points, spin-polarised): 2.5 to 3.0 min each on 16 vCPUs (AMD EPYC), summing to 14 min.", "r²SCAN single point (32 atoms, 16 k-points, spin-polarised): 11 s on 16 vCPUs (Intel Xeon).", "r²SCAN ΔSCF core-level binding energy from a ground state and a core-hole run, 5 runs (64 atoms, 8 k-points, spin-polarised): 2.5 to 2.8 min each on 16 vCPUs (AMD EPYC), summing to 13 min.", "Together these used 8.1 vCPU-hours."]}}